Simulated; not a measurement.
{"formula": "RbZnI3", "space_group": "Cmc2_1", "property": "relaxed structure and formation energy", "method": {"name": "r²SCAN+rVV10", "program": "our DFT code", "known_error": "On compounds with a large volume per atom in our tests, it missed measured formation enthalpies by 0.06 eV per atom and volumes by 1.7% on average. Its competing phases and elements may have used any of our builds. Put on one zero, their energies agreed within 0.13 meV per atom in nine of ten, but about one magnetic run in fifty ended in another state."}, "notes": ["A learned potential took the relaxation's first steps, and DFT finished it. No distortion of lower symmetry was looked for, except any that an order of spins or orbitals brings, so the crystal may be unstable against one.", "The values with spin–orbit coupling rest on a further run, with no atom moved. All the others leave it out. In our tests on six compounds, our DFT code and VASP differed by 0.01 eV per atom on average in the coupling's effect on the formation energy.", "The hull is built from a list of measured and predicted phases of these elements, in the same method. Most of those were relaxed by a learned potential and then loosely by DFT, which in a few left the potential's cell as it was.", "A label such as I1 counts that element's sites, in the structure's order.", "The formation energy is relative to bcc Rb, hcp Zn and solid I₂.", "The gap of a halide in r²SCAN+rVV10 is typically 25 to 35% too narrow, by our tests.", "With spin–orbit coupling a gap in r²SCAN+rVV10 is usually too narrow, so it needn't be nearer the real one than the gap without."], "caution": "Some of these results are doubtful; see the notes after them.", "values": {"formation_energy_eV_per_atom": -1.092, "energy_above_hull_meV_per_atom": 20, "cohesive_energy_eV_per_atom": 2.47, "band_gap_eV": 3.51, "gap_is_direct": true, "least_direct_gap_eV": 3.51, "density_g_per_cm3": 4.33, "volume_Å3_per_atom": 40.75, "magnetic_order": "none", "formation_energy_with_spin_orbit_eV_per_atom": -1.077, "band_gap_with_spin_orbit_eV": 3.24, "least_direct_gap_with_spin_orbit_eV": 3.24, "dimensions_of_bonding": 3, "is_polar": true, "nearest_neighbours_Å": {"Zn–I": 2.58, "Rb–I": 3.84}, "neighbours": {"Rb": "10 I at 3.84 to 4.53 Å and 1 Zn at 4.26 Å [2 more I at 5.02 to 5.14 Å]", "Zn": "4 I (2 at 2.58, 1 at 2.62 and 1 at 2.66 Å) [ZnI₄ tetrahedron, angles 104 to 120°]", "I1": "2 Zn at 2.62 and 2.66 Å (98° apart) and 2 Rb at 4.20 Å", "I2": "1 Zn at 2.58 Å and 4 Rb (3 at 3.84 to 3.95 and 1 at 4.53 Å)"}, "shortest_distances_of_other_pairs_Å": {"Zn–Zn": 4.0}, "lowest_mixture_of_other_formulas": [{"formula": "Rb2ZnI4", "space_group": "P2_1/m", "share_of_atoms": 0.7, "formation_energy_eV_per_atom": -1.3, "structure_is_from": "the Materials Project"}, {"formula": "ZnI2", "space_group": "I4_1/acd", "share_of_atoms": 0.3, "formation_energy_eV_per_atom": -0.673, "structure_is_from": "the Materials Project"}], "energy_above_that_mixture_meV_per_atom": 20}, "structure": {"cell": {"a": 8.318, "b": 14.481, "c": 6.765}, "sites": [["Rb", "4a", 0, 0.1384, 0], ["Zn", "4a", 0, 0.4264, 0.124], ["I", "4a", 0, 0.4002, 0.5131], ["I", "8b", 0.2317, 0.145, 0.51]], "relaxed_in": "r²SCAN+rVV10", "before_relaxation": {"source": "a calculated one from the Open Quantum Materials Database", "space_group": "P2_1", "cell": {"a": 8.008, "b": 6.856, "c": 9.475, "beta": 112.88}, "sites": [["Rb", "2a", 0.0409, 0, 0.2396], ["Zn", "2a", 0.4852, 0.0982, 0.8587], ["I", "2a", 0.1731, 0.9927, 0.6544], ["I", "2a", 0.2217, 0.5045, 0.1842], ["I", "2a", 0.4876, 0.495, 0.8576]]}}, "notes_on_the_results": {"notes": ["The crystal's relaxation moved far from the starting structure.", "The crystal's relaxation began in space group P2_1 with 10 atoms in the primitive cell, and ended within 0.03 Å of the higher symmetry of space group Cmc2_1.", "Through its 4 I, Zn shares corners with 2 Zn (Zn–I–Zn 98°). That count leaves out Rb.", "Another structure of this formula, one from OQMD in space group P2_1, lies 1 meV per atom above the crystal, which counts as a tie, and has nearly the same volume.", "No moments survive from a start with parallel spins.", "The band gap is direct, at Γ."]}, "run_times": {"relaxation_and_ground_state": ["The learned potential PET-MAD, first guess at the structure, which DFT may not use (10 atoms): 16 s on 4 vCPUs (Intel Xeon).", "Our DFT code, r²SCAN+rVV10 single point, 2 runs (10 atoms): 14 s (16 k-points) and 29 s (24 k-points, spin-polarised) on 4 vCPUs (Intel Xeon).", "Our DFT code, r²SCAN+rVV10 relaxation, 2 runs (10 atoms): 9 s (90 k-points, 2 steps) and 14 s (24 k-points, 11 steps) on 16 vCPUs (AMD EPYC).", "Our DFT code, r²SCAN+rVV10 relaxation (10 atoms, 24 k-points, 2 steps): 20 s on 4 vCPUs (Intel Xeon Platinum 8488C).", "Our DFT code, r²SCAN+rVV10 single point with band energies (10 atoms, 24 k-points, bands at 73 k-points): 14 s on 16 vCPUs (Intel Xeon).", "Our DFT code, r²SCAN+rVV10 single point with band energies (10 atoms, 24 k-points, bands at 5 k-points): 15 s on 4 vCPUs (AMD EPYC).", "Our DFT code, r²SCAN+rVV10+SOC single point with band energies (10 atoms, 16 k-points, bands at 11 k-points): 65 s on 4 vCPUs (Intel Xeon Platinum 8375C).", "Our DFT code, r²SCAN+rVV10+SOC single point with band energies (10 atoms, 16 k-points, with a search for the band edges over many further k-points): 17 s on 16 vCPUs (AMD EPYC).", "Together these used 25 vCPU-minutes."]}}